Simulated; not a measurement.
{"material": "amorphous Zr₀.₉Sr₀.₁O₁.₉ on 4H-SiC", "family": "amorphous insulators on GaN and silicon carbide", "design": {"channel": "4H-SiC", "host": "Zr", "guest": "Sr", "share": 0.1, "nitrogen": 0}, "what": "one cell of amorphous Zr₀.₉Sr₀.₁O₁.₉", "formula": "Sr3Zr31O65", "method": "Quenched from the melt with the learned potential PET-MAD, which also gave the vibrations, and relaxed with its cell in r²SCAN (our DFT code). The gap with vibrations is from one snapshot, so its difference from the gap at rest is noisy. A gap is at Γ. It passes over one filled level for every 20 anions, and up to as many empty ones that are spread over fewer than ten atoms. The optical permittivity is from r²SCAN in VASP.", "check_against_measurements": {"summary": "Barriers for holes were compared with 18 photoemission values from three groups, mostly of simple oxides on GaN. A change of insulator within one group's values was 0.63 eV off, against 1.03 eV for predicting no change, but among the metal oxides alone it was hardly better than predicting no change. Barriers for electrons failed the same check (1.6 eV off, no better than no change), and oxynitrides, the interface's own dipole and the other properties are unchecked.", "properties": {"barrier for holes": {"bar": "missed, with an error in a change of 0.63 eV, where 0.5 was allowed and predicting no change gives 1.03", "least_change_taken_as_resolved": "0.65 eV"}}, "failed": {"barrier for electrons": "an error in a change of 1.63 eV, against a bar of 0.50 and 1.60 for predicting no change"}}, "known_limit": "Against 12 measured cases on GaN and SiC, ten of this method's conduction edges were within about 0.8 eV, as often high as low. MgO's was about 3 eV too low, and that of an oxide of Al and Ti 1.5 eV too high. So a change in the barrier for electrons between insulators was no better than predicting none.", "caveats": ["By our own rule, a cell is partly crystallised if its cations' strongest Bragg peak is over half a perfect crystal's. Glassy ones have 0.15 to 0.4 of it, and some lie between.", "The hybrid's gaps of these glasses can miss those of real films by about 2 eV either way. Silica's is 9.9 eV against a measured 8.9 (Afanas'ev and Stesmans, 2000), and MgO's barriers on GaN are 2.3 eV for holes and 0.1 for electrons, against a measured 1.2 and 2.8 (Supardan and colleagues, 2019)."], "quench_ps": 13.8, "partly_crystallised": false, "density_g_cm3": 5.211, "optical_permittivity_zz": 4.42, "gap_ev": {"r2scan": 4.336, "hse06": 5.408, "dielectric_dependent_pbe0": 5.95, "dielectric_dependent_pbe0_with_vibrations": 5.598}, "cations": {"Sr": {"anions_around": 7.0, "median_bond_angstrom": 2.52}, "Zr": {"anions_around": 6.323, "median_bond_angstrom": 2.131}}, "largest_force_left_ev_angstrom": 0.053, "structure_from_learned_potential": {"lattice_angstrom": [[10.948, 0.0, 0.0], [0.0, 10.948, 0.0], [0.0, 0.0, 10.948]], "sites_fractional": [["O", 0.3442, 0.2941, 0.0609], ["Zr", 0.2972, 0.128, 0.9874], ["Zr", 0.041, 0.0001, 0.868], ["O", 0.4694, 0.2807, 0.5343], ["O", 0.0808, 0.5439, 0.6527], ["O", 0.1045, 0.1427, 0.9748], ["O", 0.8702, 0.4152, 0.2527], ["Zr", 0.1434, 0.5611, 0.4769], ["O", 0.2547, 0.1743, 0.6253], ["O", 0.632, 0.8824, 0.8448], ["Zr", 0.0092, 0.3054, 0.925], ["O", 0.8261, 0.6024, 0.1003], ["O", 0.8396, 0.4721, 0.7636], ["O", 0.1673, 0.9196, 0.3625], ["O", 0.4823, 0.6476, 0.5767], ["Zr", 0.7812, 0.3882, 0.6201], ["O", 0.1133, 0.3401, 0.5178], ["O", 0.2167, 0.6016, 0.8439], ["Zr", 0.5608, 0.2095, 0.365], ["O", 0.3787, 0.3722, 0.3368], ["O", 0.2724, 0.6628, 0.3679], ["Zr", 0.7064, 0.5118, 0.2567], ["O", 0.8893, 0.4986, 0.4999], ["O", 0.8968, 0.8913, 0.4412], ["Zr", 0.1237, 0.7734, 0.2565], ["O", 0.1271, 0.3241, 0.7818], ["O", 0.5981, 0.2488, 0.1972], ["O", 0.7093, 0.2346, 0.7119], ["Zr", 0.7132, 0.0496, 0.7824], ["O", 0.3025, 0.468, 0.5421], ["Zr", 0.6731, 0.2664, 0.0363], ["Zr", 0.5227, 0.2762, 0.7305], ["O", 0.0697, 0.8112, 0.9015], ["O", 0.4119, 0.9881, 0.0362], ["O", 0.9507, 0.1716, 0.7988], ["O", 0.2467, 0.9858, 0.8571], ["O", 0.7445, 0.8503, 0.1186], ["Zr", 0.8499, 0.0657, 0.4788], ["O", 0.098, 0.4801, 0.3028], ["O", 0.6438, 0.4677, 0.0851], ["O", 0.9726, 0.7615, 0.6481], ["Zr", 0.3624, 0.7818, 0.5247], ["Zr", 0.5923, 0.7366, 0.7242], ["O", 0.3903, 0.1213, 0.3652], ["O", 0.9925, 0.5057, 0.9366], ["Zr", 0.0813, 0.0622, 0.2754], ["Zr", 0.5957, 0.9198, 0.0363], ["O", 0.0919, 0.3582, 0.0903], ["Zr", 0.8631, 0.6875, 0.5017], ["Zr", 0.2355, 0.4627, 0.729], ["O", 0.6091, 0.4435, 0.6317], ["Zr", 0.9, 0.8028, 0.0381], ["O", 0.501, 0.7521, 0.0844], ["O", 0.7722, 0.6621, 0.3414], ["Zr", 0.9869, 0.5097, 0.1318], ["Zr", 0.3814, 0.9759, 0.2376], ["O", 0.0755, 0.0033, 0.6894], ["O", 0.0352, 0.7039, 0.4094], ["O", 0.4437, 0.834, 0.3586], ["O", 0.6156, 0.6115, 0.8534], ["Zr", 0.2868, 0.2609, 0.4634], ["Zr", 0.4943, 0.4783, 0.4879], ["O", 0.6785, 0.0838, 0.4202], ["Zr", 0.7694, 0.5316, 0.9294], ["O", 0.0466, 0.683, 0.1171], ["Sr", 0.4532, 0.4933, 0.9642], ["O", 0.8385, 0.3392, 0.9972], ["Zr", 0.0249, 0.6552, 0.8003], ["Zr", 0.3583, 0.0243, 0.7124], ["O", 0.2344, 0.0723, 0.1687], ["Sr", 0.2938, 0.7892, 0.9452], ["Zr", 0.9812, 0.3256, 0.3752], ["Zr", 0.2561, 0.3773, 0.1924], ["O", 0.0153, 0.9126, 0.1723], ["O", 0.9218, 0.1617, 0.3035], ["O", 0.3158, 0.5449, 0.1377], ["O", 0.6652, 0.0936, 0.9682], ["Zr", 0.4094, 0.6768, 0.2284], ["O", 0.4034, 0.4178, 0.7646], ["O", 0.5354, 0.5797, 0.3251], ["Zr", 0.0632, 0.1927, 0.6441], ["O", 0.1558, 0.2447, 0.3129], ["O", 0.8753, 0.9552, 0.926], ["O", 0.8965, 0.2501, 0.5389], ["O", 0.4293, 0.8364, 0.7077], ["Sr", 0.6729, 0.8599, 0.3371], ["O", 0.2819, 0.8139, 0.1706], ["O", 0.2806, 0.9459, 0.5628], ["O", 0.5901, 0.3364, 0.8957], ["O", 0.857, 0.6958, 0.8862], ["O", 0.8189, 0.0096, 0.6466], ["O", 0.1993, 0.728, 0.5778], ["O", 0.6498, 0.3839, 0.4001], ["Zr", 0.0852, 0.8845, 0.5444], ["O", 0.5409, 0.0744, 0.7018], ["O", 0.0524, 0.0789, 0.48], ["O", 0.7137, 0.7451, 0.5925], ["O", 0.3864, 0.1784, 0.8331], ["O", 0.56, 0.9952, 0.2083]]}, "structure_after_r2scan": {"lattice_angstrom": [[11.162, -0.072, 0.207], [-0.072, 10.816, 0.08], [0.207, 0.08, 10.909]], "sites_fractional": [["O", 0.3388, 0.2992, 0.055], ["Zr", 0.2978, 0.1286, 0.986], ["Zr", 0.0439, 0.0, 0.8749], ["O", 0.4657, 0.2851, 0.5312], ["O", 0.083, 0.5372, 0.6615], ["O", 0.1063, 0.1423, 0.9808], ["O", 0.8693, 0.4147, 0.2575], ["Zr", 0.1377, 0.5572, 0.4832], ["O", 0.2492, 0.1723, 0.6196], ["O", 0.626, 0.8796, 0.8393], ["Zr", 0.012, 0.3034, 0.9276], ["O", 0.8289, 0.6019, 0.1062], ["O", 0.8383, 0.4747, 0.7635], ["O", 0.169, 0.9205, 0.3623], ["O", 0.4828, 0.6485, 0.5731], ["Zr", 0.7849, 0.391, 0.6214], ["O", 0.1132, 0.3429, 0.5158], ["O", 0.2153, 0.6041, 0.844], ["Zr", 0.5625, 0.2062, 0.3645], ["O", 0.373, 0.3816, 0.3305], ["O", 0.2686, 0.6615, 0.3691], ["Zr", 0.7087, 0.5139, 0.2525], ["O", 0.9015, 0.4997, 0.5], ["O", 0.887, 0.8875, 0.4395], ["Zr", 0.1274, 0.7704, 0.2588], ["O", 0.1316, 0.3224, 0.7829], ["O", 0.5963, 0.2389, 0.1922], ["O", 0.7041, 0.2368, 0.707], ["Zr", 0.6973, 0.0503, 0.7726], ["O", 0.3015, 0.4698, 0.5431], ["Zr", 0.6734, 0.2614, 0.0303], ["Zr", 0.5205, 0.2829, 0.7267], ["O", 0.0733, 0.8103, 0.904], ["O", 0.417, 0.9956, 0.0355], ["O", 0.9565, 0.1715, 0.8031], ["O", 0.2477, 0.987, 0.8595], ["O", 0.7386, 0.8424, 0.1205], ["Zr", 0.8485, 0.0638, 0.4763], ["O", 0.096, 0.4831, 0.3012], ["O", 0.6496, 0.4652, 0.0803], ["O", 0.9716, 0.7603, 0.6494], ["Zr", 0.3583, 0.7784, 0.5273], ["Zr", 0.5866, 0.7325, 0.7214], ["O", 0.3919, 0.1244, 0.364], ["O", 0.9917, 0.5054, 0.9369], ["Zr", 0.0837, 0.0621, 0.2756], ["Zr", 0.5962, 0.913, 0.0361], ["O", 0.0906, 0.3589, 0.0922], ["Zr", 0.8632, 0.6942, 0.5015], ["Zr", 0.2407, 0.4648, 0.7328], ["O", 0.6153, 0.4476, 0.6205], ["Zr", 0.9018, 0.8017, 0.0496], ["O", 0.4971, 0.7474, 0.0766], ["O", 0.7727, 0.6584, 0.3478], ["Zr", 0.987, 0.509, 0.1335], ["Zr", 0.3809, 0.9786, 0.2377], ["O", 0.0774, 0.0003, 0.6932], ["O", 0.0379, 0.7074, 0.4164], ["O", 0.4382, 0.833, 0.3589], ["O", 0.6236, 0.6098, 0.8514], ["Zr", 0.2863, 0.2671, 0.4607], ["Zr", 0.4954, 0.4804, 0.4834], ["O", 0.6801, 0.0826, 0.4203], ["Zr", 0.774, 0.5352, 0.9309], ["O", 0.0491, 0.6827, 0.1213], ["Sr", 0.4615, 0.4927, 0.9677], ["O", 0.8386, 0.3343, 0.9943], ["Zr", 0.0284, 0.6565, 0.8025], ["Zr", 0.3546, 0.0262, 0.7083], ["O", 0.2377, 0.074, 0.1686], ["Sr", 0.2922, 0.7863, 0.9464], ["Zr", 0.983, 0.3288, 0.3763], ["Zr", 0.2517, 0.3803, 0.19], ["O", 0.0184, 0.9105, 0.1792], ["O", 0.9272, 0.1618, 0.3065], ["O", 0.3139, 0.5504, 0.1332], ["O", 0.6703, 0.0871, 0.9605], ["Zr", 0.4063, 0.6758, 0.2286], ["O", 0.4095, 0.4292, 0.7639], ["O", 0.5383, 0.5865, 0.3189], ["Zr", 0.0615, 0.1909, 0.6436], ["O", 0.1577, 0.2455, 0.3138], ["O", 0.8862, 0.9554, 0.9469], ["O", 0.8982, 0.2503, 0.5408], ["O", 0.4245, 0.8354, 0.7075], ["Sr", 0.6648, 0.8546, 0.3425], ["O", 0.2852, 0.8155, 0.1716], ["O", 0.2789, 0.9428, 0.5624], ["O", 0.5841, 0.3271, 0.895], ["O", 0.863, 0.6991, 0.8927], ["O", 0.821, 0.0145, 0.6497], ["O", 0.1961, 0.7237, 0.5828], ["O", 0.6427, 0.3838, 0.3885], ["Zr", 0.089, 0.8838, 0.5478], ["O", 0.5348, 0.077, 0.6919], ["O", 0.0474, 0.0737, 0.4816], ["O", 0.712, 0.7484, 0.5934], ["O", 0.3812, 0.1832, 0.8234], ["O", 0.5584, 0.9876, 0.2072]]}, "run_times": ["r²SCAN and HSE06 on the channel's crystal in our DFT code (8 atoms): 8 s on 16 vCPUs (Intel Xeon).", "melt, quench and vibrations of the glass with PET-MAD, 6 runs (99 atoms): 1,407 to 3,397 s each on 4 vCPUs (AMD EPYC).", "r²SCAN relaxation of the glass in our DFT code, 6 runs (99 atoms): 95 to 653 s each on 16 vCPUs (AMD EPYC, Intel Xeon).", "levels of the glass in our DFT code, once with HSE06 and twice with dielectric-dependent PBE0, 6 runs (99 atoms): 239 to 383 s each on 16 vCPUs (AMD EPYC, Intel Xeon).", "melt and quench of the insulator on the channel with PET-MAD, 10 runs (273 atoms): 1,132 to 1,866 s each on 16 vCPUs (AMD EPYC).", "r²SCAN relaxation of the stack in our DFT code, 10 runs (369 atoms): 222 to 398 s each on 16 vCPUs (AMD EPYC, Intel Xeon)."]}